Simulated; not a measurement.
{"material": "amorphous As₂₅Se₂₉Te₂₇S₁₉", "family": "selector and phase-change alloys", "design": {"base": "As", "second": "Se", "second_percent": 29, "third": "Te", "third_percent": 27, "fourth": "S", "fourth_percent": 19}, "nominal_atomic_percent": {"As": 25.0, "S": 19.0, "Se": 29.0, "Te": 27.0}, "method": "One cell of this glass, which learned potentials quenched from the melt and DFT then relaxed. One cell's values scatter about the glass's. The melts were cooled under a load, which was chosen to bring six trial glasses near their measured densities. So fast a quench leaves more disorder than a real glass has, and the composition may really crystallise or unmix. VASP then calculated the cells in r²SCAN+rVV10 at one k-point, without spin. A cell counts as relaxed if no force is over 0.15 eV/Å. A learned potential proposes how the ions follow a strain or a field, and directions in which it slides are pinned. That can leave one cell's modulus a fifth too high. The moduli are Voigt's averages, an upper bound. Neighbours are counted within 0.4 Å of the sum of their covalent radii but not across four-membered rings, and their means are over the atoms. The mean bond length averages each kind of bond's median. The formation energy is from the elements' crystals and molecules, whose runs had their own cutoff and k-meshes, with no correction. The electrons' responses are plain r²SCAN's. The spectrum is of independent electrons on a finer mesh, with the empty bands raised by HSE06's shift. Tauc's line is fitted where α is 100,000 to 400,000 per cm. The index is at 1550 nm, from that spectrum alone. The index leaves out the defects' absorption, below the Tauc gap or under 0.25 eV in r²SCAN. A nearly gapless cell's index can be a fifth from the others'.", "check_against_measurements": {"summary": "Against measurements on chalcogenide films and glasses, this method's mean error, and its root-mean-square error in a change, were: density 3% low and 4% (32 cases, and 1 with no value); Young's modulus 14% low and 20% (32 cases); index 7% high and 11% (18 cases); dielectric constant κ 4% high and 24% (8 cases, and 2 with no value); Tauc gap 22% low and 29% (27 cases). Over amorphous materials of all sorts, they were 1% high and 2% for 50 bond lengths, and 1% high and 13% for 53 coordination numbers. Between like materials the Tauc gap did no better than predicting no change. There were too few cases to judge dielectric constant κ. No formation energy or thermal conductivity was compared.", "properties": {"density": {"bar": "met", "least_change_taken_as_resolved": "10%"}, "Young's modulus": {"bar": "missed, with an error in a change of 20%, against a bar of 13% and 44% for predicting no change", "least_change_taken_as_resolved": "22%"}, "refractive index": {"bar": "missed, with an error in a change of 11%, against a bar of 3.5% and 22% for predicting no change", "least_change_taken_as_resolved": "13%"}, "mean bond length": {"bar": "missed, with an error in a change of 2.7% among films, against a bar of 2% and 22% for predicting no change", "least_change_taken_as_resolved": "4%"}, "mean coordination number": {"bar": "missed, with an error in a change of 13% (15% among films), against a bar of 10% and 69% for predicting no change", "least_change_taken_as_resolved": "17%"}}, "failed": {"Tauc gap, between like materials": "an error in a change of 29%, against a bar of 9% and 24% for predicting no change"}}, "atoms_in_the_cell": {"As": 26, "S": 20, "Se": 30, "Te": 28}, "density_g_per_cm3": 4.533, "youngs_modulus_gpa": 14.514, "mean_coordination": 2.346, "mean_bond_length_angstrom": 2.483, "formation_energy_ev_per_atom": 0.023, "refractive_index": 3.287, "tauc_gap_ev": 1.111, "bulk_modulus_gpa": 14.118, "shear_modulus_gpa": 5.462, "hse06_gap_between_levels_at_gamma_ev": 0.477, "failures": ["It gave no response to a field. Its gap in r²SCAN is under 0.25 eV, which is too narrow for a finite field."], "structure_from_the_learned_potential": {"cubic_cell_side_angstrom": 14.623, "positions_angstrom": {"As": [[5.28, 4.021, 9.041], [10.318, 0.651, 2.9], [12.554, 8.663, 5.191], [9.727, 2.812, 9.174], [2.98, 14.364, 9.424], [1.604, 7.745, 1.75], [3.337, 4.386, 6.11], [13.514, 1.783, 1.275], [3.958, 7.57, 4.223], [13.872, 9.953, 2.358], [13.227, 8.128, 9.175], [8.098, 0.155, 10.593], [4.937, 1.689, 0.035], [10.128, 7.153, 12.768], [9.427, 13.063, 13.156], [11.801, 6.944, 14.588], [6.967, 10.043, 4.883], [14.311, 9.272, 12.271], [3.202, 13.978, 12.729], [1.435, 1.478, 14.132], [7.838, 13.63, 5.232], [1.238, 4.193, 2.705], [1.142, 12.584, 5.613], [6.981, 2.487, 2.431], [4.738, 12.776, 6.523], [2.012, 11.177, 0.286]], "S": [[6.112, 8.217, 3.876], [0.862, 0.704, 1.575], [5.233, 1.046, 2.219], [9.672, 13.109, 10.863], [14.4, 3.056, 14.223], [10.896, 9.46, 6.425], [6.068, 0.001, 6.181], [3.365, 6.596, 0.998], [3.523, 12.593, 1.224], [0.36, 9.304, 10.183], [3.49, 10.152, 11.209], [1.608, 12.362, 12.986], [12.112, 10.143, 0.963], [9.062, 2.089, 11.231], [1.875, 12.341, 9.09], [1.731, 0.445, 11.122], [3.061, 2.945, 0.046], [0.501, 5.794, 10.646], [13.07, 10.747, 4.359], [4.889, 12.718, 14.341]], "Se": [[3.624, 5.782, 9.526], [7.324, 10.571, 1.774], [5.069, 11.504, 4.495], [8.828, 1.449, 1.154], [0.207, 12.045, 1.683], [4.922, 2.815, 11.038], [2.613, 9.355, 3.299], [9.463, 5.207, 9.68], [14.44, 14.299, 4.531], [11.932, 9.846, 11.942], [4.564, 9.602, 9.35], [2.942, 14.141, 5.59], [11.669, 9.992, 9.598], [4.615, 13.326, 10.852], [8.924, 1.155, 4.865], [0.137, 12.909, 7.848], [6.934, 9.224, 7.184], [10.978, 0.228, 13.832], [3.756, 2.632, 7.668], [8.958, 6.786, 4.878], [14.275, 8.346, 6.967], [2.462, 2.929, 4.398], [7.415, 14.343, 12.876], [13.685, 3.183, 3.281], [6.159, 3.727, 0.513], [0.835, 6.352, 3.644], [7.728, 2.3, 7.977], [3.553, 7.682, 6.572], [11.463, 4.546, 0.283], [10.02, 12.909, 2.668]], "Te": [[12.209, 13.687, 5.624], [6.353, 10.369, 12.753], [8.564, 5.185, 13.582], [11.065, 4.478, 2.796], [7.218, 8.343, 10.956], [14.241, 2.367, 7.314], [14.228, 5.245, 6.947], [2.821, 10.005, 7.451], [14.261, 6.509, 12.751], [12.309, 0.256, 10.095], [10.461, 7.371, 7.842], [11.596, 1.706, 6.326], [4.719, 8.54, 14.598], [7.252, 11.414, 8.455], [7.901, 4.629, 6.372], [13.637, 2.681, 9.998], [8.577, 5.929, 2.462], [7.72, 13.075, 1.497], [2.534, 4.281, 11.248], [6.346, 6.012, 12.029], [11.51, 5.603, 5.943], [8.505, 9.489, 14.407], [11.642, 5.629, 11.241], [13.042, 14.02, 12.585], [5.694, 4.353, 4.771], [10.59, 8.337, 1.874], [3.029, 8.112, 12.431], [9.299, 12.949, 7.381]]}}, "structure_relaxed_by_dft": {"cubic_cell_side_angstrom": 14.62, "positions_angstrom": {"As": [[5.315, 4.105, 9.004], [10.311, 0.636, 2.963], [12.57, 8.781, 5.164], [9.645, 2.824, 9.318], [3.068, 14.484, 9.437], [1.623, 7.754, 1.675], [3.495, 4.442, 6.045], [13.621, 1.637, 1.43], [3.912, 7.537, 4.252], [13.778, 9.979, 2.306], [13.14, 8.276, 9.162], [8.108, 0.043, 10.664], [4.95, 1.77, 14.403], [10.145, 7.083, 12.852], [9.573, 12.851, 13.081], [11.794, 6.833, 0.098], [7.044, 9.909, 4.928], [14.152, 9.419, 12.307], [3.217, 13.943, 12.762], [1.437, 1.404, 14.065], [7.775, 13.703, 5.16], [1.278, 4.214, 2.696], [1.102, 12.592, 5.565], [6.94, 2.348, 2.312], [4.725, 12.745, 6.497], [1.9, 11.153, 0.231]], "S": [[6.11, 8.046, 4.042], [1.045, 0.667, 1.571], [5.209, 0.918, 1.897], [9.782, 13.087, 10.811], [14.31, 2.885, 14.266], [10.846, 9.502, 6.373], [6.06, 14.601, 6.301], [3.298, 6.474, 0.932], [3.528, 12.469, 1.148], [0.305, 9.441, 10.282], [3.504, 10.248, 11.19], [1.604, 12.311, 12.904], [11.953, 10.06, 0.976], [8.985, 2.02, 11.345], [1.955, 12.476, 9.051], [1.832, 0.537, 11.152], [3.025, 2.962, 14.496], [0.532, 5.922, 10.627], [12.992, 10.854, 4.272], [4.851, 12.554, 14.227]], "Se": [[3.759, 5.979, 9.537], [7.175, 10.577, 1.812], [5.209, 11.456, 4.494], [8.903, 1.392, 1.118], [0.1, 12.075, 1.586], [4.942, 3.045, 11.12], [2.702, 9.338, 3.212], [9.373, 5.242, 9.763], [14.418, 14.323, 4.493], [11.784, 9.915, 11.838], [4.605, 9.605, 9.355], [2.974, 14.049, 5.379], [11.71, 10.243, 9.512], [4.682, 13.413, 10.881], [8.85, 1.245, 4.871], [0.222, 13.088, 7.838], [6.932, 9.184, 7.231], [11.138, 14.605, 13.836], [3.697, 2.734, 7.732], [8.964, 6.753, 4.962], [14.25, 8.549, 6.994], [2.48, 2.971, 4.436], [7.524, 14.124, 12.963], [13.792, 3.153, 3.352], [6.111, 3.783, 0.519], [0.777, 6.379, 3.553], [7.631, 2.291, 8.113], [3.253, 7.622, 6.559], [11.414, 4.426, 0.435], [9.982, 12.887, 2.786]], "Te": [[12.186, 13.834, 5.702], [6.373, 10.27, 12.751], [8.568, 5.119, 13.636], [10.965, 4.261, 2.923], [7.325, 8.276, 10.944], [14.268, 2.517, 7.295], [14.269, 5.378, 6.931], [2.821, 9.988, 7.511], [14.195, 6.584, 12.69], [12.308, 0.378, 10.065], [10.464, 7.462, 7.806], [11.605, 1.842, 6.348], [4.766, 8.295, 14.413], [7.236, 11.456, 8.381], [7.876, 4.566, 6.511], [13.636, 2.81, 9.98], [8.588, 5.782, 2.597], [7.769, 13.023, 1.43], [2.704, 4.63, 11.396], [6.373, 5.959, 12.103], [11.566, 5.736, 5.896], [8.4, 9.35, 14.543], [11.618, 5.583, 11.251], [13.14, 13.925, 12.446], [5.817, 4.02, 4.801], [10.55, 8.232, 1.999], [2.804, 8.297, 12.42], [9.291, 12.846, 7.189]]}}, "run_times": ["melt and quench on a learned NEP in LAMMPS, and an anneal on PET-MAD-S 1.6, 6 runs (96 to 104 atoms): 1,014 to 1,137 s each on 4 vCPUs (AMD EPYC).", "r²SCAN+rVV10 relaxation in VASP, 6 runs (96 to 104 atoms): 887 to 3,538 s each on 16 vCPUs (AMD EPYC, Intel Xeon).", "r²SCAN response to a field in VASP, with no result, 3 runs: 60 to 238 s each on 16 vCPUs (AMD EPYC, Intel Xeon).", "r²SCAN+rVV10 elastic constants in VASP, 6 runs (96 to 104 atoms): 1,110 to 2,147 s each on 16 vCPUs (AMD EPYC, Intel Xeon).", "HSE06 levels in VASP, 4 runs (96 to 104 atoms): 180 to 268 s each on 16 vCPUs (AMD EPYC).", "r²SCAN optical spectrum in VASP, 4 runs (96 to 104 atoms): 564 to 971 s each on 16 vCPUs (AMD EPYC).", "r²SCAN response to a field in VASP (104 atoms): 1,987 s on 16 vCPUs (AMD EPYC).", "r²SCAN+rVV10 force constants in VASP (104 atoms): 831 s on 16 vCPUs (Intel Xeon)."]}